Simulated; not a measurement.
{"material": "AlN with Ga on 33.3% of the cation sites, stress-free", "wanted": "its permittivity, stiffness and piezoelectric constants", "series": ["AlN with 16 X on cation sites, in a cell of 48 formula units, stress-free: the element X changes", "AlN with n Ga on cation sites, in a cell of 48 formula units, stress-free: the number n changes", "Wurtzites with 16 Ga on cation sites, in a cell of 48 formula units, stress-free: the host changes"], "method": "Plane-wave PAW DFT in our DFT code, at 0 K, in a neutral periodic cell of 48 formula units, Al32Ga16N48, with a smooth cutoff centred at 570 eV (510 in HSE06). Structures were searched with the learned potential PET-MAD, and relaxed on the forces of r²SCAN+rVV10. The cations are in one fixed quasi-random arrangement. The cell's a and c are relaxed, and it keeps its hexagonal shape. Values in r²SCAN, PBEsol, LDA and HSE06 are each relaxed again in that functional, on its own lattice. Gaps are between the last filled and the first empty level on four k-points that include Γ, after a search for lower electronic states. Optical permittivities and Born charges are by perturbation theory, on k-points that our DFT code refines. The ions' harmonic response, the stiffness and the Berry phases are by finite differences on the k-point (¼, ¼, ¼), and in HSE06 on those four points.", "definitions": "Permittivities are relative and at fixed strain, stiffnesses are at fixed field, and piezoelectric constants are the proper ones. All are those of one domain, with no part from moving walls, hopping defects or a change of phase. Axis 3 is c, from a cation to the anion that it bonds along c, and the tensors are averaged about it. d33f = e33/C33 and e31f = e31 − e33·C13/C33 are a clamped film's, kt² = e33²/(e33² + ε₀·ε33·C33), and the sound speed is the longitudinal one at open circuit. The effective polar frequency is that at which one vibration with all the Born charges' strength would give the ions' part of the permittivity. The shifts are means along axis 3, for a field or a strain along it, and linearity is tested only there. Coordinations are Hoppe's effective ones.", "known_errors": ["Mean errors of r²SCAN+rVV10 against measurements at room temperature, with marks that were set beforehand: undoped wurtzites' stiffness, 5% on 15 values (mark 10%); undoped wurtzites' piezoelectric constants, 17% on 6 values (mark 20%); undoped wurtzites' static permittivity, 8% on 5 values (mark 15%); AlScN's stiffness, 5% on 14 values (mark 10%) and 8% on 6 changes with doping (mark 50%); AlScN's piezoelectric constants e, 10% on 11 values (mark 20%) and 22% on 2 changes with doping (mark 50%); AlScN's piezoelectric constants d, 13% on 7 values (mark 30%); d33 in wurtzite alloys other than AlScN, 57% on 4 values (mark 30%), which misses; their gain in d33, 37% on 6 changes with doping (mark 50%); AlN alloys' coupling, 36% on 7 values (mark 30%) and 65% on 2 changes with doping (mark 50%), which misses; AlN alloys' sound speed, 6% on 5 values (mark 7%) and 20% on 3 changes with doping (mark 50%); AlN alloys' static permittivity, 19% on 8 values (mark 20%); wurtzites' optical permittivity, 12% on 11 values (mark 10%) and 37% on 5 changes with doping (mark 50%), which misses.", "For AlN and its alloys alone, the sizes were off by these amounts: static permittivity −35 to +15% (9 values); constants e −13 to +24% (14 values); constants d −22 to +28% (9 values); coupling −4 to +94% (7 values); stiffness −16 to +14% (19 values); optical permittivity −6 to −3% (3 values).", "Most alloys' measured values are films' or resonators', and laboratories differ by up to about half, so that error may not all be the method's. Strained films, GaN's piezoelectric constants and hosts other than AlN, GaN and ZnO weren't checked against measurements.", "Against denser k-meshes, in three alloys, the semilocal permittivities, stiffnesses and e33 moved by 0.2% at most, and the shears' e by under 2%.", "In 8 polar cells VASP, along our DFT code's patterns of shifts, differed on average by 12.6% in the ions' part of ε33, 1.2% in e33 and 0.3% in C33.", "In 12 nitride alloys, the standard deviation between two or three quasi-random arrangements was 0 to 8% in e33, 1 to 12% in d33f and 0 to 5% in ε33."], "phases": {"wurtzite": {"static_permittivity_33": {"r²SCAN+rVV10": 9.51, "r²SCAN": 9.55, "PBEsol": 10.13, "LDA": 9.81, "HSE06": 9.44}, "static_permittivity_11": {"r²SCAN+rVV10": 8.32, "r²SCAN": 8.35, "PBEsol": 8.83, "LDA": 8.58, "HSE06": 8.22}, "optical_permittivity_33": {"r²SCAN+rVV10": 4.72, "r²SCAN": 4.71, "PBEsol": 5.12, "LDA": 5.0, "HSE06": 4.59}, "optical_permittivity_11": {"r²SCAN+rVV10": 4.55, "r²SCAN": 4.53, "PBEsol": 4.92, "LDA": 4.81, "HSE06": 4.43}, "e33_C_per_m2": {"r²SCAN+rVV10": 1.2, "r²SCAN": 1.15, "PBEsol": 1.23, "LDA": 1.29, "HSE06": 1.21}, "e31_C_per_m2": {"r²SCAN+rVV10": -0.54, "r²SCAN": -0.51, "PBEsol": -0.56, "LDA": -0.59, "HSE06": -0.53}, "e15_C_per_m2": {"r²SCAN+rVV10": -0.33, "r²SCAN": -0.31, "PBEsol": -0.35, "LDA": -0.37, "HSE06": -0.33}, "d33_pm_per_V": {"r²SCAN+rVV10": 3.9, "r²SCAN": 3.7, "PBEsol": 4.4, "LDA": 4.4, "HSE06": 4.0}, "d31_pm_per_V": {"r²SCAN+rVV10": -1.8, "r²SCAN": -1.7, "PBEsol": -2.0, "LDA": -2.0, "HSE06": -1.8}, "d15_pm_per_V": {"r²SCAN+rVV10": -3.0, "r²SCAN": -2.8, "PBEsol": -3.4, "LDA": -3.5, "HSE06": -2.9}, "d33f_pm_per_V": {"r²SCAN+rVV10": 2.99, "r²SCAN": 2.88, "PBEsol": 3.3, "LDA": 3.27, "HSE06": 3.05}, "e31f_C_per_m2": {"r²SCAN+rVV10": -0.84, "r²SCAN": -0.8, "PBEsol": -0.89, "LDA": -0.94, "HSE06": -0.85}, "thickness_coupling_kt2_percent": {"r²SCAN+rVV10": 4.1, "r²SCAN": 3.8, "PBEsol": 4.3, "LDA": 4.6, "HSE06": 4.2}, "C33_GPa": {"r²SCAN+rVV10": 400, "r²SCAN": 398, "PBEsol": 373, "LDA": 394, "HSE06": 397}, "C11_GPa": {"r²SCAN+rVV10": 392, "r²SCAN": 391, "PBEsol": 365, "LDA": 385, "HSE06": 393}, "C12_GPa": {"r²SCAN+rVV10": 139, "r²SCAN": 136, "PBEsol": 133, "LDA": 142, "HSE06": 138}, "C13_GPa": {"r²SCAN+rVV10": 103, "r²SCAN": 100, "PBEsol": 101, "LDA": 107, "HSE06": 104}, "C44_GPa": {"r²SCAN+rVV10": 112, "r²SCAN": 112, "PBEsol": 102, "LDA": 107, "HSE06": 113}, "sound_speed_along_c_km_per_s": {"r²SCAN+rVV10": 9.86, "r²SCAN": 9.84, "PBEsol": 9.56, "LDA": 9.72, "HSE06": 9.83}, "gap_eV": {"r²SCAN+rVV10": 3.93, "r²SCAN": 3.93, "PBEsol": 3.29, "LDA": 3.56, "HSE06": 4.73}, "lattice_constants_A": {"r²SCAN+rVV10": [3.126, 5.048], "r²SCAN": [3.131, 5.056], "PBEsol": [3.134, 5.06], "LDA": [3.108, 5.02], "HSE06": [3.13, 5.046]}, "what_explains_them_in_r²SCAN+rVV10": {"c_over_a": 1.615, "mean_u": 0.3794, "least_and_most_buckling_of_a_column_A": [0.57, 0.64], "volume_per_cation_site_A3": 21.37, "density_g_per_cm3": 4.292, "by_element": {"Al": {"coordination": 4.0, "bond_A": 1.891, "bader_charge_e": 2.5, "born_charge_11_33_e": [2.56, 2.7], "shift_against_N_pm_per_MV_per_cm": 0.2, "shift_against_N_pm_per_percent_of_strain": 0.86}, "Ga": {"coordination": 4.0, "bond_A": 1.942, "bader_charge_e": 1.66, "born_charge_11_33_e": [2.56, 2.7], "shift_against_N_pm_per_MV_per_cm": 0.22, "shift_against_N_pm_per_percent_of_strain": 0.94}, "N": {"coordination": 4.0, "bond_A": 1.906, "bader_charge_e": -2.22, "born_charge_11_33_e": [-2.56, -2.7]}}, "effective_polar_frequency_11_33_per_cm": [635, 594], "ions'_part_of_the_permittivity_33": {"linear": 4.79, "between fields of ±1 MV/cm": 4.79}, "with_the_ions_clamped": {"e33_C_per_m2": -0.6, "C33_GPa": 477}, "ions'_part_of_e33_C_per_m2": {"linear": 1.79, "between strains of ±0.5%": 1.8}}}}, "changes": {"from": "AlN, stress-free", "the wurtzite phase's static permittivity along c": {"r²SCAN+rVV10": 0.36, "r²SCAN": 0.38, "PBEsol": 0.34, "LDA": 0.28, "HSE06": 0.29, "methods_agree_on_the_sign": "yes"}, "the wurtzite phase's e33, in C/m²": {"r²SCAN+rVV10": -0.31, "r²SCAN": -0.31, "PBEsol": -0.36, "LDA": -0.35, "HSE06": -0.32, "methods_agree_on_the_sign": "yes"}, "the wurtzite phase's d33 with its plane clamped, in pm/V": {"r²SCAN+rVV10": -0.93, "r²SCAN": -0.93, "PBEsol": -1.18, "LDA": -1.16, "HSE06": -0.97, "methods_agree_on_the_sign": "yes"}, "the wurtzite phase's thickness coupling kt², in %": {"r²SCAN+rVV10": -2.7, "r²SCAN": -2.6, "PBEsol": -3.3, "LDA": -3.3, "HSE06": -2.9, "methods_agree_on_the_sign": "yes"}, "the wurtzite phase's C33, in GPa": {"r²SCAN+rVV10": 16, "r²SCAN": 14, "PBEsol": 19, "LDA": 23, "HSE06": 16, "methods_agree_on_the_sign": "yes"}}, "r²SCAN+rVV10_structure_of_the_wurtzite_phase": {"cell_A": [[9.379, 0.0, 0.0], [0.0, 10.83, 0.0], [0.0, 0.0, 10.097]], "fractional_positions": {"Al": "0.9994 0.0021 0.9997; 0.1651 0.2496 0.9999; 0.9994 0.1654 0.2494; 0.9985 0.0015 0.4997; 0.1648 0.2494 0.4999; 0.9989 0.1666 0.7495; 0.1646 0.4157 0.7501; 0.9991 0.6675 0.2524; 0.1649 0.9183 0.2497; 0.9984 0.4994 0.5020; 0.9982 0.6663 0.7477; 0.1643 0.9178 0.7499; 0.3329 0.1666 0.2509; 0.5010 0.4158 0.2502; 0.5017 0.2499 0.4976; 0.3333 0.4991 0.0001; 0.5013 0.7494 0.9990; 0.5008 0.9175 0.2512; 0.5022 0.7507 0.5013; 0.5017 0.9165 0.7486; 0.8337 0.2495 0.9984; 0.6676 0.1659 0.2517; 0.6680 0.0000 0.4996; 0.8335 0.2491 0.5005; 0.6682 0.1657 0.7475; 0.8334 0.4158 0.7485; 0.6671 0.5003 0.9987; 0.8344 0.9179 0.2515; 0.6675 0.5001 0.5009; 0.8329 0.7506 0.5006; 0.6681 0.6673 0.7487; 0.8341 0.9172 0.7472", "Ga": "0.1665 0.4153 0.2507; 0.9994 0.4985 0.9985; 0.1654 0.7505 0.0007; 0.1649 0.7508 0.5004; 0.3335 0.9992 0.0014; 0.5013 0.2507 0.0024; 0.3337 0.0004 0.4994; 0.3330 0.1667 0.7493; 0.5018 0.4162 0.7505; 0.3340 0.6676 0.2494; 0.3341 0.4988 0.5005; 0.3335 0.6679 0.7515; 0.6675 0.0000 0.0003; 0.8324 0.4152 0.2514; 0.8331 0.7507 0.9995; 0.6668 0.6673 0.2513", "N": "0.9992 0.0003 0.1885; 0.1659 0.2452 0.1880; 0.9990 0.1669 0.4385; 0.1620 0.4150 0.4431; 0.9998 0.0013 0.6881; 0.1619 0.2512 0.6877; 0.9998 0.1674 0.9386; 0.1704 0.4139 0.9383; 0.9993 0.5038 0.1909; 0.1620 0.7525 0.1939; 0.9951 0.6638 0.4399; 0.1617 0.9198 0.4367; 0.9996 0.4998 0.6905; 0.1622 0.7524 0.6931; 0.9994 0.6657 0.9340; 0.1622 0.9195 0.9374; 0.3336 0.9998 0.1957; 0.5008 0.2487 0.1961; 0.3329 0.1716 0.4390; 0.5052 0.4153 0.4380; 0.3331 0.9954 0.6924; 0.5043 0.2476 0.6853; 0.3305 0.1687 0.9419; 0.5004 0.4202 0.9427; 0.3370 0.4975 0.1878; 0.5011 0.7551 0.1860; 0.3375 0.6690 0.4421; 0.5047 0.9149 0.4388; 0.3296 0.4978 0.6923; 0.5043 0.7516 0.6884; 0.3364 0.6649 0.9446; 0.5005 0.9130 0.9361; 0.6673 0.0001 0.1945; 0.8333 0.2455 0.1873; 0.6680 0.1659 0.4400; 0.8329 0.4156 0.4451; 0.6673 0.9998 0.6884; 0.8336 0.2496 0.6890; 0.6697 0.1683 0.9355; 0.8289 0.4139 0.9371; 0.6636 0.4985 0.1863; 0.8370 0.7529 0.1928; 0.6670 0.6663 0.4447; 0.8339 0.9166 0.4404; 0.6710 0.5023 0.6883; 0.8335 0.7510 0.6890; 0.6638 0.6648 0.9372; 0.8376 0.9192 0.9352"}}, "run_times": ["one phase's search with PET-MAD, and its r²SCAN+rVV10 relaxations in our DFT code (96 atoms): 148 s on 4 vCPUs (AMD EPYC).", "one phase's search with PET-MAD, and its r²SCAN+rVV10 relaxations in our DFT code (96 atoms): 148 s on 8 vCPUs (AMD EPYC).", "r²SCAN+rVV10 relaxations and responses to fields and strains, for 1 phase, in our DFT code (96 atoms): 928 s on 8 vCPUs (AMD EPYC).", "the phases relaxed again in r²SCAN, in our DFT code, with steps from PET-MAD (96 atoms): 52 s on 4 vCPUs (AMD EPYC).", "r²SCAN relaxations and responses to fields and strains, for 1 phase, in our DFT code (96 atoms): 623 s on 8 vCPUs (AMD EPYC).", "the phases relaxed again in PBEsol, in our DFT code, with steps from PET-MAD (96 atoms): 27 s on 4 vCPUs (AMD EPYC).", "PBEsol relaxations and responses to fields and strains, for 1 phase, in our DFT code (96 atoms): 553 s on 8 vCPUs (AMD EPYC).", "the phases relaxed again in LDA, in our DFT code, with steps from PET-MAD (96 atoms): 35 s on 4 vCPUs (AMD EPYC).", "LDA relaxations and responses to fields and strains, for 1 phase, in our DFT code (96 atoms): 398 s on 8 vCPUs (AMD EPYC).", "HSE06 relaxations and responses to fields and strains, for 1 phase, in our DFT code (96 atoms): 127 s on one H200."]}